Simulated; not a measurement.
{"formula": "Y(SeO4)Cl", "space_group": "C2/m", "property": "spin–orbit splittings at the band edges", "method": {"name": "r²SCAN with spin–orbit coupling", "program": "dft", "known_error": "In our tests on 11 semiconductors with no atom heavier than tellurium, r²SCAN's split-off energies were typically 5% under the measured ones (in Carrier and Wei, arXiv:cond-mat/0403409), while its gaps are usually too narrow, and its spin splittings have had only one test against measurement (Sakano et al., arXiv:1205.3005)."}, "notes": ["The bands, and so the gap, were made self-consistent with spin–orbit coupling, with no atom moved.", "The crystal has an inversion, which with time reversal keeps every level twofold, so no band's spins are split.", "Coordinates of k are in the reciprocal axes of the conventional cell.", "The remaining notes are on the crystal's structure and ground state.", "The gap in r²SCAN is typically 20 to 30% too narrow, by our tests."], "values": {"r²SCAN_gap_without_the_coupling_eV": 3.57, "r²SCAN_gap_with_the_coupling_eV": 3.57, "valence_top_at": "Γ", "conduction_bottom_at": "near k = (0.25, 0, −0.5)", "valence_spin_splitting_meV": 0, "valence_spin_splitting_coefficient_α_eV_Å": 0, "conduction_spin_splitting_meV": 0, "conduction_spin_splitting_coefficient_α_eV_Å": 0}, "structure": {"cell": {"a": 9.9, "b": 7.064, "c": 6.609, "beta": 104.56}, "sites": [["Y", "4i", 0.2231, 0, 0.1273], ["Se", "4i", 0.3638, 0, 0.7307], ["Cl", "4i", 0.0204, 0, 0.7646], ["O", "4i", 0.2774, 0, 0.4884], ["O", "4i", 0.4694, 0, 0.241], ["O", "8j", 0.1873, 0.3223, 0.1397]], "relaxed_in": "r²SCAN", "starting_structure": "a calculated one from the Open Quantum Materials Database"}, "ground_state": {"method": "r²SCAN", "program": "dft", "energy_above_hull_meV_per_atom": 0, "magnetic_order": "none"}, "notes_on_the_results": {"notes": ["Without the coupling, neither edge is a threefold level that lies clear of the other bands, so no split-off energy is given."]}, "run_times": {"this_property": ["r²SCAN+SOC single point with band energies (14 atoms, 48 k-points, with a search for the band edges over many further k-points): 23 s on 16 vCPUs (Intel Xeon)."]}}